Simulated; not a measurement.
{"formula": "Tl2SrCdCl6", "space_group": "R-3", "property": "band gap", "method": {"name": "HSE06, without phonons or spin–orbit coupling, but for the values that name the coupling", "program": "dft", "known_error": "In our tests on ten halides of Tl or Pb, HSE06 without spin–orbit coupling missed the measured gap by 0.3 eV on average, either way."}, "notes": ["The change that spin–orbit coupling makes to the gap is from HSE06 made self-consistent with it.", "In our tests on five halides of Tl or Pb, HSE06's gap with the coupling was 0.4 to 1.0 eV narrower than the measured one.", "Coordinates of k are in the reciprocal axes of the conventional cell."], "caution": "The crystal's structure or ground state is in some doubt; see the notes after the results.", "values": {"band_gap_eV": 5.16, "gap_type": "indirect", "valence_top_at": "zone-boundary point k = (0, 0, 1.5)", "conduction_bottom_at": "zone-boundary point k = (0, 0.5, 1)", "least_direct_gap_eV": 5.24, "least_direct_gap_at": "zone-boundary point k = (0, 0, 1.5)", "band_gap_with_spin_orbit_eV": 4.93, "gap_type_with_spin_orbit": "indirect, but nearly direct", "least_direct_gap_with_spin_orbit_eV": 4.94}, "structure": {"cell": {"a": 7.642, "c": 17.556}, "sites": [["Tl", "6c", 0, 0, 0.269], ["Sr", "3a", 0, 0, 0], ["Cd", "3b", 0, 0, 0.5], ["Cl", "18f", 0.0252, 0.426, 0.2517]], "relaxed_in": "r²SCAN+rVV10", "starting_structure": "a calculated one from the Alexandria database"}, "ground_state": {"method": "r²SCAN+rVV10", "program": "dft", "energy_above_hull_meV_per_atom": 54, "band_gap_eV": 4.54, "band_gap_with_spin_orbit_eV": 4.28, "magnetic_order": "none"}, "notes_on_the_results": {"notes": ["The remaining notes are on the crystal's structure and ground state.", "The crystal's relaxation moved far from the starting structure.", "The crystal's relaxation began in space group R3 with 10 atoms in the primitive cell, and ended within 0.03 Å of the higher symmetry of space group R-3."]}, "run_times": {"this_property": ["HSE06 single point with band energies, 2 runs (10 atoms): 6 s (16 k-points, bands at 1 k-point) and 27 s (3×3×3 k-mesh, bands at 3 k-points) on 16 vCPUs.", "HSE06+SOC single point with band energies (10 atoms, 16 k-points, bands at 1 k-point): 73 s on 16 vCPUs (Intel Xeon).", "Together these used 28 vCPU-minutes."]}}